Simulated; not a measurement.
{"formula": "RhCuAl2", "space_group": "P4/mmm", "property": "plasma frequency and Fermi velocity", "method": {"name": "r²SCAN", "program": "The DFT code and BoltzTraP2 26.3.1", "known_error": "In our tests on 28 metals, its plasma frequencies missed the measured ones by 13% in the median and were mostly too high, most of all in the magnets Fe and FeSn, at 1.7 and 2.6 times the measured."}, "notes": ["BoltzTraP2 interpolated the bands from 336 irreducible k-points. The sums over the Fermi surface are at 300 K, without spin–orbit coupling. The plasma frequency is Drude's, unscreened. All electrons are taken to have one mean free path λ, which isn't calculated. Correlations that make electrons heavier are left out."], "values": {"plasma_frequency_eV": 6.47, "rms_fermi_velocity_1e5_m_per_s": 7.96, "resistivity_times_mean_free_path_1e-16_ohm_m2": 9.72, "lowest_plasma_frequency_eV": 5.26, "highest_plasma_frequency_eV": 7.0, "resistivity_times_mean_free_path_along_best_axis_1e-16_ohm_m2": 8.4, "resistivity_times_mean_free_path_along_worst_axis_1e-16_ohm_m2": 14.2}, "structure": {"cell": {"a": 4.191, "c": 2.987}, "sites": [["Rh", "1a", 0, 0, 0], ["Cu", "1c", 0.5, 0.5, 0], ["Al", "2e", 0, 0.5, 0.5]], "relaxed_in": "r²SCAN", "starting_structure": "a calculated one from the Alexandria database"}, "ground_state": {"method": "r²SCAN", "program": "dft", "energy_above_hull_meV_per_atom": 63, "magnetic_order": "none"}, "notes_on_the_results": {"notes": ["The plasma frequency is 7.00 eV in the ab plane and 5.26 along c, with a root mean square of 6.47. On their own k-mesh, these sums have 0.33 states per eV and atom at the Fermi level.", "The resistivity times λ is 8.40 × 10⁻¹⁶ Ω m² in the ab plane and 14.2 along c, with a harmonic mean of 9.72.", "The remaining notes are on the crystal's structure and ground state.", "The crystal lies 63 meV per atom above another structure of this formula, one built by analogy with a form of IrCuAl₂, in space group Cmme."]}, "run_times": {"this_property": ["r²SCAN single point with band energies, 3 runs (4 atoms, 800 k-points): from 9 s (bands at 150 k-points) to 19 s (bands at 320 k-points) on 4 vCPUs (Intel Xeon), summing to 39 s.", "BoltzTraP2, band interpolation and Boltzmann transport, 2 runs (4 atoms, 3 bands): 6 s (150 irreducible k-points) and 7 s (336 irreducible k-points) on 4 vCPUs (AMD EPYC).", "Together these used 3.5 vCPU-minutes."]}}